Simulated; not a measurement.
{"formula": "HfTi2MnCo8", "space_group": "R3m", "property": "magnetocrystalline anisotropy and orbital moments", "method": {"name": "r²SCAN with spin–orbit coupling, in the projected form, by second variation, summed by tetrahedra, without the spins' canting", "program": "dft", "known_error": "On 20 ferromagnetic metals in our tests, given their measured structures and orders, it had the measured easy direction for 16 and the anisotropy constant within a factor of two for 10, but another order can reverse its sign. r²SCAN has no unique form for spins that can tilt. On 60 random magnets with small cells, in the DFT code but with smearing, older PAW data and coarser k-meshes, the spin–orbit part in its multicollinear form, which we trust less, differed from the projected form's by a median of 21%, and had the other sign for 6."}, "notes": ["The anisotropy field is 2K/M, the magnetic hardness is √(K/μ₀M²), and the bound on the energy product is for a coercivity as large as that field.", "With so heavy an element, second variation can be a third off a self-consistent result.", "The anisotropy is for 0 K, and includes the dipolar energy. We haven't tested the orbital moments against measurements.", "An element's sites are numbered as they come in the structure.", "The remaining notes are on the crystal's structure and ground state.", "r²SCAN puts the magnetic metals Cr, Fe and Co too low in energy beside many of their compounds, so one that has been made can seem unstable, most of all where that element is among its competing phases.", "r²SCAN can give a metal moments that are too large, or that the real one lacks, and can choose the wrong order."], "structure": {"cell": {"a": 4.748, "c": 23.325}, "sites": [["Hf", "3a", 0, 0, 0], ["Ti", "3a", 0, 0, 0.1279], ["Ti", "3a", 0, 0, 0.5051], ["Mn", "3a", 0, 0, 0.6259], ["Co", "3a", 0, 0, 0.314], ["Co", "3a", 0, 0, 0.8142], ["Co", "9b", 0.1659, 0.8341, 0.3991], ["Co", "9b", 0.1677, 0.8323, 0.8965]], "relaxed_in": "r²SCAN", "starting_structure": "a calculated one, made by putting other elements into a structure from the Materials Project or the Crystallography Open Database and relaxing it with the learned potential PET-OMat"}, "values": {"anisotropy_constant_MJ_per_m3": 0.46, "anisotropy_energy_meV_per_magnetic_atom": 0.049, "easy_axis": "c", "direction_is_clear_of_the_k_point_error": true, "anisotropy_field_T": 1.1, "magnetic_hardness_parameter": 0.75, "bound_on_the_energy_product_kJ_per_m3": 203, "spin_magnetisation_T": 1.01, "orbital_moments_μB": {"spins along c": {"Hf": -0.021, "Ti1": -0.025, "Ti2": -0.033, "Mn": 0.012, "Co1": 0.099, "Co2": 0.088, "Co3": 0.073, "Co4": 0.075}, "spins along a": {"Hf": -0.025, "Ti1": -0.037, "Ti2": -0.028, "Mn": 0.014, "Co1": 0.078, "Co2": 0.069, "Co3": 0.082, "Co4": 0.08}}}, "ground_state": {"method": "r²SCAN", "program": "dft", "energy_above_hull_meV_per_atom": 41, "magnetic_order": "ferrimagnetic"}, "notes_on_the_results": {"notes": ["Spin–orbit coupling is added to the collinear state by second variation. In r²SCAN the spin moments within atomic spheres are Hf −0.30, Ti1 −0.75, Ti2 −0.79, Mn 3.75, Co1 1.68, Co2 1.56, Co3 1.57, Co4 1.65 μB. The magnetic atoms are taken to be those of Mn, Co1, Co2, Co3 and Co4.", "The easy axis is c. Spins at right angles to it, along a, cost 0.049 meV per magnetic atom more, so K = 0.46 MJ/m³, to within about 0.02 from the k-points and how they are summed.", "In meV per magnetic atom, the energy along a less that along c is made of +0.054 from spin–orbit coupling in second variation with smearing, +0.002 from removing the smearing and −0.008 from the dipolar fields between the atoms (without a sample's shape). Half the change in each element's spin–orbit energy is Hf +0.058, Ti +0.002, Mn −0.007, Co −0.001. That splits what two elements cause together equally between them, and would add up to the first part if second order were exact.", "Orbital moments are means over a site's atoms, projected on orthogonalised (Löwdin) atomic orbitals, in second variation, and positive where parallel to the atom's spin.", "The dipolar part is summed over the spin density of the run without spin–orbit coupling. It leaves out each atom's field on itself, taking an atom to be all the points that lie nearest to it.", "In its projected form, r²SCAN sees the spin density only along the direction that is being tested, so a tilt of the spins away from that direction has no exchange field. Symmetry lets the spins cant when they lie along some of these directions. The projected form leaves out the energy of that canting, which can exceed the whole anisotropy, and reverse its sign.", "The finest k-mesh has 6,912 points. The directions' energies are summed on it by tetrahedra, which have no smearing but converge more slowly with the k-mesh. The density, the spin and orbital moments and the elements' shares have a Gaussian smearing of 0.1 eV. The PAW data and the cutoff, of 561 eV, are the defaults of the DFT code."]}, "run_times": {"this_property": ["r²SCAN single point (12 atoms, 256 k-points, spin-polarised): 28 s on 8 vCPUs (Intel Xeon).", "NumPy and SciPy, dipolar sum over the spin density: 5 s on 8 vCPUs (Intel Xeon).", "r²SCAN single point with force-theorem magnetic anisotropy, continued from the converged state, 2 runs (12 atoms, 256 k-points, spin-polarised): 5.4 min (2,048-point k-mesh for the non-self-consistent bands) and 13 min (6,912-point k-mesh for the non-self-consistent bands) on 8 vCPUs (Intel Xeon).", "Together these used 2.6 vCPU-hours."]}}